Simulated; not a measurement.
{"property": "core-level binding energies and their shifts (XPS)", "surface": "amorphous HfO₂ with 6.7 OH per nm²", "species": "benzotriazole (benzotriazole), adsorbed whole. 2 of its N are each bonded to 1 Hf of the surface. It donates 1 hydrogen bond.", "structure_from": "r²SCAN+rVV10 in our DFT code relaxed it, after a search with a learned potential. It's the lowest structure found in which the adsorbate stays whole, and its reactions, which may lead lower, weren't searched for. In that functional it lies at -1.59 eV from the clean slab and the free adsorbate.", "series": ["Core levels after adsorption of aromatic rings on amorphous HfO₂ with 6.7 OH per nm², changing the ring", "Core levels after adsorption of benzotriazole on hydroxylated amorphous oxides, changing the oxide"], "slab": "The slab was cut from a glass that the learned potential PET-MAD-S 1.6 quenched from the melt, and that r²SCAN+rVV10 relaxed to zero stress. Its lower part is held, and carries three split water molecules. That potential placed the water, and annealed the slab, and r²SCAN+rVV10 then chose among several forms. Here its cell has 63 O, 28 Hf, 19 H, 6 C and 3 N in all, on 1.19 nm², which makes 0.84 of the added species per nm². This is one patch of 1.2 nm² of one glass, whose sites differ from each other and from other patches'.", "definition": "A binding energy is the energy that takes one electron out of that atom's core shell, with the other electrons relaxed and the nuclei held, as in the main line of an X-ray photoelectron spectrum (XPS). It counts from the clean face's vacuum level, with the substrate's own lines held where they are on the clean face, as spectra are aligned in practice. A measured spectrum counts from the sample's Fermi level, and so lies several eV lower, so it's the distances between the lines here, the substrate's included, that compare with one. A shift is this line less the other, so that a positive one is a higher binding energy. Its initial-state part is the change in the depth of the shell's Kohn–Sham level without a hole, and its final-state part is the rest, which is negative where the hole is better screened. Satellites, multiplets and vibrations are left out.", "method": "Plane-wave PAW DFT in VASP 6.6.1, in r²SCAN, HSE06 and PBEsol, all on that one structure, with a cutoff of 450 eV, real-space projectors, Gaussian smearing of 0.05 eV, the Γ point, and the Coulomb kernel cut off across the vacuum. The PAW files are O, Hf_sv_GW, H, C and N_GW. Each energy is the difference of two self-consistent total energies, with and without the hole (ΔSCF). The hole is spherical and has no spin, and the rest of the core is frozen. The runs have no spin. The electron leaves the slab. Our own classical correction turns the thin slab, with a hole in every cell, into a thick solid with one hole. It treats the hole as a charge in a layered dielectric (after Komsa and Pasquarello, Phys. Rev. Lett. 110, 095505, 2013), whose permittivity is the slab's own answer to a field in r²SCAN. With a hole the bands' fillings are held, with few or no empty bands, so VASP's warnings of too few bands and of their order are expected. The energy is minimised until a step gains under 3 meV, or for at most 16 steps (twice, if those still gain over 30), in PBEsol from the ground state's orbitals, and then in each other functional from the last one's. That aims at the state which grows out of the ground state, though where the hole pulls an empty level down, electrons can drift into it. Charges are Bader's, from critic2, and count the hole's own. They're only a rough guide to a shift, since a hole makes its atom's basin swell, and the border between two atoms of one element moves easily. So a species' gain of Bader electrons overstates what the hole draws from the slab, most of all where its atom is bonded to the surface. A bond here is a distance within about 0.4 Å of the sum of two covalent radii.", "scale": "The calculation gives only differences, so each functional is made to match one measured line of each element, which no shift depends on: N 1s at 405.52 eV in NH3 gas (as given by Jana and Herbert, 2023); C 1s at 290.84 eV in CH4 gas (as given by Wang and Chong, 2025); Hf 4f7/2 at 14.2 eV from the Fermi level in hafnium (as given by the X-Ray Data Booklet), with HSE06 made to match r²SCAN on HfCl4 gas instead; O 1s at 539.9 eV in H2O gas (as given by Ozaki et al., 2016). ", "known_errors": "Our lab check was on OH, water and small molecules on oxides, half of them on TiO₂. r²SCAN missed 14 measured shifts between two lines of one element in one sample by 0.30 eV on average, or 11% of their mean size (HSE06 by 0.31 eV and PBEsol by 0.29 eV), and by 1.1 at most, and had the right sign in 14 of the 14 of 0.2 eV or more. It missed 4 distances between lines of unlike elements by 0.34 eV on average, or 0.16% (HSE06 by 0.26 eV and PBEsol by 0.53 eV), and by 0.5 at most. That met our own marks. It had no case like this one, with such a species on this sort of substrate, so these values' errors may be larger. A transition metal's own line in a compound is less sure: r²SCAN missed 6 measured shifts of Ti, Cr, Fe and Co between gases by 0.45 eV on average, or 18% (HSE06 by 0.30 eV). The scale of Hf is set in a metallic crystal, and carries over to other materials less well. On such scales r²SCAN's binding energies of gases were off from measurements by -0.1 to +0.1 eV for Sn, -1.2 to -0.3 eV for Ti, -1.1 to -0.3 eV for Cr, +0.3 to +0.4 eV for Fe and +0.2 to +0.9 eV for Co (at most 0.3%), and no other element was tested. A distance between such a line and another element's has that error too, and shifts between like compounds should be surer. On the molecules by which we chose the PAW files, r²SCAN's shifts differed on average from those of all-electron PySCF, whose whole core relaxes, by 0.04 eV for N (1%; 8 molecules; 0.02 eV in the final-state part alone), 0.05 eV for C (1%; 10 molecules; 0.03 eV in the final-state part alone), 0.04 eV for Hf (2%; 3 molecules; 0.25 eV in the final-state part alone) and 0.03 eV for O (2%; 8 molecules; 0.05 eV in the final-state part alone). In tests on a few insulators and semiconductors, a line moved by 0.03 eV on average and 0.16 at most with the holes twice as far apart, at the same coverage (21 holes, in PBEsol); by 0.03 eV on average and 0.10 at most with a thicker slab (9 holes, in PBEsol); by 0.01 eV on average and 0.08 at most with a finer k-mesh (15 holes, in PBEsol); by 0.03 eV on average and 0.13 at most with a cutoff of 600 eV and exact projectors (9 holes, in r²SCAN). Between our thin slabs of one compound, the distance of the substrate's own lines from each other varies by up to about 0.4 eV (0.7 in SrTiO₃). No shift of a surface species from a free molecule was checked against measurements, and such a one also has the error of the face's vacuum level. The lines are for this coverage, and include the field of the species in the other cells. In three PBEsol tests outside metals, a quarter of the coverage moved a line by 0.14 to 0.37 eV, or 14 to 27% of the species' change to the vacuum level. A line also depends on its structure: bonds 0.02 Å shorter moved one molecule's Hf 4f by 0.22 eV.", "substrate": {"about": "Its own lines are of a hole on one atom near the clean slab's middle, which is only 6 Å under its outermost atoms, moved by their initial-state shifts to the mean of that element's atoms there.", "binding_energy_eV": {"Hf 4f7/2": {"r²SCAN": 20.53, "HSE06": 20.5, "PBEsol": 20.19}, "O 1s": {"r²SCAN": 534.35, "HSE06": 534.35, "PBEsol": 534.51}}, "standard_deviation_of_those_atoms'_levels_in_r²SCAN_eV": {"Hf": 0.2, "O": 0.3}, "electronic_permittivity_in_the_slab's_middle_in_r²SCAN": 4.4, "change_of_the_vacuum_level_from_the_clean_face's_in_r²SCAN_eV": -0.67}, "lines": [{"line": "N 1s", "atom": "N1", "which_is": "N in benzotriazole, bonded to N and C, and to Hf of the surface", "atoms_like_it_with_itself": 1, "bond_lengths_ang": {"N": [1.3], "C": [1.37], "surface Hf": [2.59]}, "height_over_the_clean_face's_outermost_heavy_atom_ang": -1.5, "binding_energy_eV": {"r²SCAN": 404.65, "HSE06": 404.77, "PBEsol": 404.68}, "shifts": [{"from": "free benzotriazole's N bonded to N and C", "eV": {"HSE06": -0.55, "PBEsol": -0.58}, "initial-state_part_in_r²SCAN_eV": 0.9, "final-state_part_in_r²SCAN_eV": -1.43}], "in_r²SCAN": {"bader_charge_without_and_with_the_hole_e": [-0.65, -0.77], "species'_gain_of_bader_electrons_with_the_hole": 0.18, "correction_for_the_hole's_images_already_included_eV": 2.75}}, {"line": "C 1s", "atom": "C2", "which_is": "C in benzotriazole, bonded to N and 2 C", "atoms_like_it_with_itself": 2, "bond_lengths_ang": {"N": [1.37], "C": [1.4, 1.41]}, "height_over_the_clean_face's_outermost_heavy_atom_ang": -0.8, "binding_energy_eV": {"r²SCAN": 290.64, "HSE06": 290.73, "PBEsol": 290.65}, "shifts": [{"from": "free benzotriazole's C bonded to N and 2 C (the one at 291.17 eV in r²SCAN, 1.38, 1.40 and 1.41 Å from its heavy neighbours)", "eV": {"HSE06": -0.51, "PBEsol": -0.63}, "initial-state_part_in_r²SCAN_eV": 0.66, "final-state_part_in_r²SCAN_eV": -1.19}], "in_r²SCAN": {"bader_charge_without_and_with_the_hole_e": [0.51, -0.83], "species'_gain_of_bader_electrons_with_the_hole": 0.14, "range_of_the_like_atoms'_initial-state_shifts_from_this_one_eV": [0.0, 0.34], "correction_for_the_hole's_images_already_included_eV": 2.8}}, {"line": "N 1s", "atom": "N3", "which_is": "N in benzotriazole, bonded to 2 N, and to Hf of the surface", "atoms_like_it_with_itself": 1, "bond_lengths_ang": {"N": [1.3, 1.33], "surface Hf": [2.59]}, "height_over_the_clean_face's_outermost_heavy_atom_ang": -1.2, "doubt": "Its energy was slow to settle, probably as electrons drifted into a level that the hole pulls down. So every functional's value may include some or all of that transfer, and a measured line may be split, or lie higher. ", "binding_energy_eV": {"r²SCAN": 405.56, "HSE06": 405.72, "PBEsol": 405.58}, "shifts": [{"from": "free benzotriazole's N bonded to 2 N", "eV": {"r²SCAN": -0.59, "HSE06": -0.58, "PBEsol": -0.65}, "initial-state_part_in_r²SCAN_eV": 0.81, "final-state_part_in_r²SCAN_eV": -1.4}], "in_r²SCAN": {"bader_charge_without_and_with_the_hole_e": [-0.15, -0.41], "species'_gain_of_bader_electrons_with_the_hole": 0.18, "correction_for_the_hole's_images_already_included_eV": 2.77}}, {"line": "N 1s", "atom": "N4", "which_is": "N in benzotriazole, bonded to H, N and C", "atoms_like_it_with_itself": 1, "bond_lengths_ang": {"H": [1.06], "N": [1.33], "C": [1.36]}, "hydrogen_bonds": ["donated to O, 1.62 Å from the H"], "height_over_the_clean_face's_outermost_heavy_atom_ang": -0.2, "binding_energy_eV": {"r²SCAN": 405.75, "HSE06": 405.83, "PBEsol": 405.74}, "shifts": [{"from": "free benzotriazole's N bonded to H, C and N", "eV": {"r²SCAN": -1.17, "HSE06": -1.15, "PBEsol": -1.24}, "initial-state_part_in_r²SCAN_eV": 0.16, "final-state_part_in_r²SCAN_eV": -1.33}], "in_r²SCAN": {"bader_charge_without_and_with_the_hole_e": [-0.86, -0.95], "species'_gain_of_bader_electrons_with_the_hole": 0.17, "correction_for_the_hole's_images_already_included_eV": 2.8}}, {"line": "C 1s", "atom": "C5", "which_is": "C in benzotriazole, bonded to H and 2 C", "atoms_like_it_with_itself": 4, "bond_lengths_ang": {"H": [1.08], "C": [1.38, 1.4]}, "height_over_the_clean_face's_outermost_heavy_atom_ang": -0.8, "binding_energy_eV": {"r²SCAN": 289.84, "HSE06": 289.91, "PBEsol": 289.82}, "shifts": [{"from": "free benzotriazole's C bonded to H and 2 C (the mean of 4 such atoms, at 290.61 eV in r²SCAN, which lie from 290.48 to 290.77)", "eV": {"r²SCAN": -0.77, "HSE06": -0.74, "PBEsol": -0.87}, "initial-state_part_in_r²SCAN_eV": 0.43, "final-state_part_in_r²SCAN_eV": -1.2}], "in_r²SCAN": {"bader_charge_without_and_with_the_hole_e": [-0.08, -1.23], "species'_gain_of_bader_electrons_with_the_hole": 0.13, "range_of_the_like_atoms'_initial-state_shifts_from_this_one_eV": [-0.15, 0.17], "correction_for_the_hole's_images_already_included_eV": 2.81}}, {"line": "Hf 4f7/2", "atom": "Hf6", "which_is": "surface Hf bonded to 6 O, and to N of the species", "atoms_like_it_with_itself": 1, "bond_lengths_ang": {"O": [2.01, 2.02, 2.02, 2.1, 2.17, 2.27], "species N": [2.59]}, "height_over_the_clean_face's_outermost_heavy_atom_ang": -3.8, "binding_energy_eV": {"r²SCAN": 20.27, "HSE06": 20.25, "PBEsol": 19.94}, "shifts": [{"from": "the substrate's own line", "eV": {"r²SCAN": -0.25, "HSE06": -0.25, "PBEsol": -0.25}, "initial-state_part_in_r²SCAN_eV": -0.29, "final-state_part_in_r²SCAN_eV": 0.04}], "in_r²SCAN": {"bader_charge_without_and_with_the_hole_e": [2.6, 2.76], "correction_for_the_hole's_images_already_included_eV": 2.43}}, {"line": "Hf 4f7/2", "atom": "Hf7", "which_is": "surface Hf bonded to 6 O, and to N of the species", "atoms_like_it_with_itself": 1, "bond_lengths_ang": {"O": [2.04, 2.06, 2.07, 2.14, 2.21, 2.22], "species N": [2.59]}, "height_over_the_clean_face's_outermost_heavy_atom_ang": -3.1, "binding_energy_eV": {"r²SCAN": 20.84, "HSE06": 20.84, "PBEsol": 20.47}, "shifts": [{"from": "the substrate's own line", "eV": {"r²SCAN": 0.32, "HSE06": 0.34, "PBEsol": 0.28}, "initial-state_part_in_r²SCAN_eV": 0.2, "final-state_part_in_r²SCAN_eV": 0.12}], "in_r²SCAN": {"bader_charge_without_and_with_the_hole_e": [2.65, 2.8], "correction_for_the_hole's_images_already_included_eV": 2.47}}], "agreement_of_the_functionals": {"shifts_whose_sign_they_agree_on": 7, "shifts_whose_sign_they_disagree_on": 0, "their_mean_span": "0.08 eV, or 13% of the shifts' mean size"}, "clean_face's_top_atoms'_binding_energies_in_r²SCAN_eV": ["Hf bonded to 6 O, 3.3 Å deep: 20.79", "Hf bonded to 7 O, 3.3 Å deep: 20.74"], "structure": {"about": "In Å, with z along the outward normal. The atoms with lines are numbered, and the rest of the species and the slab's nearest atoms follow.", "cell_ang": [[11.045, 0.0, 0.0], [-0.301, 10.819, 0.0], [0.0, 0.0, 25.0]], "atoms": ["N1 0.00 0.00 0.00", "C2 -0.04 -1.14 0.76", "N3 -1.01 0.75 0.34", "N4 -1.70 0.18 1.32", "C5 0.73 -2.30 0.73", "Hf6 0.92 0.77 -2.30", "Hf7 -1.86 2.32 -1.54", "C 0.35 -3.33 1.57", "C -0.75 -3.20 2.45", "C -1.51 -2.05 2.50", "C -1.15 -1.03 1.62", "H 0.90 -4.26 1.54", "H -1.00 -4.04 3.09", "H -2.34 -1.95 3.19", "H -2.66 0.55 1.56", "H 1.58 -2.42 0.06", "O 6.80 0.85 1.64", "O 2.57 0.71 -1.15", "O 1.04 0.67 -4.31", "O -1.07 0.42 -2.34", "O -2.77 3.41 -0.08", "O 0.19 2.50 -1.35", "O -2.57 2.53 -3.47", "O -3.44 0.95 -1.09", "O 1.69 -1.22 -2.66", "H 6.54 1.61 2.17", "O -1.33 4.40 -2.12", "O 2.15 2.52 -3.03", "H 7.01 -1.53 1.61", "H -3.53 0.53 -2.03", "H -3.41 2.92 0.45", "O 3.33 -3.15 -1.86", "O 6.75 -1.61 0.68", "O 0.65 -4.66 -1.56", "H 3.38 -0.15 0.63", "O 4.06 -0.76 0.32", "Hf 5.92 0.25 -0.17", "Hf 3.62 -1.04 -1.79", "Hf 1.50 -3.30 -2.96", "Hf -1.92 4.32 -4.19"]}, "run_times": ["the ground state of a slab in VASP, in PBEsol and then r²SCAN and then HSE06, with its answer to a field (119 atoms): 1,965 s on 16 vCPUs (AMD EPYC).", "a core hole of a slab in VASP, in PBEsol and then r²SCAN and then HSE06, 7 runs (119 atoms): 1,153 to 1,958 s each on 16 vCPUs (AMD EPYC, Intel Xeon)."]}